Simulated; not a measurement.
{"formula": "InSn2Bi", "space_group": "Pmmn", "property": "Bader charges", "method": {"name": "r²SCAN+rVV10, with Bader's analysis of the density", "program": "our DFT code", "known_error": "In our tests on over 100 crystals, our DFT code's and VASP's mean charges of an element differed by 0.01 e in the median, and by about 0.3 e at most, in perchlorates, where our DFT code's match a calculation with all the electrons."}, "notes": ["Sites are numbered by element in the order of the structure's list, and are given only where an element's atoms differ by 0.05 e or more.", "A Bader charge is not an oxidation state: in a salt it's usually smaller, and in an alloy it also counts how the atoms share the space.", "Our own script averages the atoms' charges, and gives any maximum of the density on a bond between two like atoms of a non-metal or metalloid to those atoms.", "Electrons between the atoms, as in an electride, count as an atom's unless the density has a maximum there.", "The values leave out spin–orbit coupling."], "structure": {"origin_choice": 2, "cell": {"a": 3.284, "b": 6.121, "c": 11.2}, "sites": [["In", "2a", 0.25, 0.25, 0.134], ["Sn", "2a", 0.25, 0.25, 0.6181], ["Sn", "2b", 0.25, 0.75, 0.6238], ["Bi", "2b", 0.25, 0.75, 0.1221]], "relaxed_in": "r²SCAN+rVV10", "starting_structure": "a calculated one from the Alexandria database"}, "values": {"mean_charges_e": {"In": 0.21, "Sn": -0.01, "Bi": -0.19}, "charges_of_unlike_sites_e": {"Sn1": 0.04, "Sn2": -0.06}, "mean_basin_volumes_Å3": {"In": 25.0, "Sn": 27.8, "Bi": 31.9}}, "ground_state": {"method": "r²SCAN+rVV10", "program": "our DFT code", "energy_above_hull_meV_per_atom": 68, "magnetic_order": "none"}, "notes_on_the_results": {"notes": ["The remaining notes are on the crystal's structure and ground state.", "The crystal's relaxation began in space group P2_1/m with 8 atoms in the primitive cell, and ended within 0.03 Å of the higher symmetry of space group Pmmn."]}, "run_times": {"this_property": ["Our DFT code, r²SCAN+rVV10 single point with Bader charges (8 atoms, 396 k-points): 16 s on 16 vCPUs (AMD EPYC)."]}}